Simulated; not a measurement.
{"formula": "CaNbO2N", "space_group": "Pmc2_1", "property": "Bader charges", "method": {"name": "r²SCAN, with Bader's analysis of the density", "program": "our DFT code", "known_error": "In our tests on over 100 crystals, our DFT code's and VASP's mean charges of an element differed by 0.01 e in the median, and by about 0.3 e at most, in perchlorates, where our DFT code's match a calculation with all the electrons."}, "notes": ["A Bader charge is not an oxidation state: in a salt it's usually smaller, and in an alloy it also counts how the atoms share the space.", "Our own script averages the atoms' charges, and gives any maximum of the density on a bond between two like atoms of a non-metal or metalloid to those atoms.", "The remaining notes are on the crystal's structure and ground state.", "The gap in r²SCAN is typically 20 to 30% too narrow, by our tests."], "values": {"mean_charges_e": {"Ca": 1.59, "Nb": 2.65, "O": -1.34, "N": -1.56}, "mean_basin_volumes_Å3": {"Ca": 11.7, "Nb": 9.5, "O": 13.2, "N": 14.5}}, "structure": {"cell": {"a": 7.794, "b": 5.575, "c": 5.719}, "sites": [["Ca", "2a", 0, 0.2376, 0], ["Ca", "2b", 0.5, 0.2525, 0.0872], ["Nb", "4c", 0.2547, 0.2632, 0.5567], ["O", "2a", 0, 0.3345, 0.5433], ["O", "2b", 0.5, 0.1537, 0.4954], ["O", "4c", 0.2035, 0.039, 0.222], ["N", "4c", 0.2965, 0.4602, 0.8126]], "relaxed_in": "r²SCAN", "starting_structure": "a calculated one from the Open Quantum Materials Database"}, "ground_state": {"method": "r²SCAN", "program": "our DFT code", "energy_above_hull_meV_per_atom": 2, "magnetic_order": "none"}, "run_times": {"this_property": ["Our DFT code, r²SCAN single point with Bader charges (20 atoms, 150 k-points): 34 s on 4 vCPUs (AMD EPYC)."]}}